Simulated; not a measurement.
{"property": "core-level binding energies and their shifts (XPS)", "surface": "bare monoclinic HfO₂(001)", "species": "SiH3(NSi2H6) (trisilylamine), adsorbed whole. 1 of its Si is bonded to 1 Hf and 1 O of the surface; 3 of its H are each bonded to 1 Hf of the surface. Within the slab 1 Hf–O bond opened and 1 Hf–O bond formed.", "structure_from": "r²SCAN+rVV10 in our DFT code relaxed it, after a search with a learned potential. It's the lowest structure found in which the adsorbate stays whole, but the search also met a lower product of a reaction. In that functional it lies at -2.05 eV from the clean slab and the free adsorbate.", "series": ["Core levels after adsorption of the monoaminosilanes on bare monoclinic HfO₂(001), changing the amino group", "Core levels after adsorption of SiH3(NSi2H6) on monoclinic HfO₂(001), changing how the surface is ended"], "slab": "The slab was cut from the bulk crystal, with 4 trilayers, of which the lowest is held. Its back is bare and relaxed. Here its cell has 64 O, 32 Hf, 3 Si, 9 H and N in all, on 1.06 nm², which makes 0.95 of the added species per nm². The clean face is metastable, as a rearranged form of a slab of 96 atoms lies about 0.4 eV lower in r²SCAN+rVV10.", "definition": "A binding energy is the energy that takes one electron out of that atom's core shell, with the other electrons relaxed and the nuclei held, as in the main line of an X-ray photoelectron spectrum (XPS). It counts from the clean face's vacuum level, with the substrate's own lines held where they are on the clean face, as spectra are aligned in practice. A measured spectrum counts from the sample's Fermi level, and so lies several eV lower, so it's the distances between the lines here, the substrate's included, that compare with one. A shift is this line less the other, so that a positive one is a higher binding energy. Its initial-state part is the change in the depth of the shell's Kohn–Sham level without a hole, and its final-state part is the rest, which is negative where the hole is better screened. Satellites, multiplets and vibrations are left out.", "method": "Plane-wave PAW DFT in VASP 6.6.1, in r²SCAN, HSE06 and PBEsol, all on that one structure, with a cutoff of 450 eV, real-space projectors, Gaussian smearing of 0.05 eV, the Γ point, and the Coulomb kernel cut off across the vacuum. The PAW files are O, Hf_sv_GW, Si_GW, H and N_GW. Each energy is the difference of two self-consistent total energies, with and without the hole (ΔSCF). The hole is spherical and has no spin, and the rest of the core is frozen. The runs have no spin. The electron leaves the slab. Our own classical correction turns the thin slab, with a hole in every cell, into a thick solid with one hole. It treats the hole as a charge in a layered dielectric (after Komsa and Pasquarello, Phys. Rev. Lett. 110, 095505, 2013), whose permittivity is the slab's own answer to a field in r²SCAN. With a hole the bands' fillings are held, with few or no empty bands, so VASP's warnings of too few bands and of their order are expected. The energy is minimised until a step gains under 3 meV, or for at most 16 steps (twice, if those still gain over 30), in PBEsol from the ground state's orbitals, and then in each other functional from the last one's. That aims at the state which grows out of the ground state, though where the hole pulls an empty level down, electrons can drift into it. Charges are Bader's, from critic2, and count the hole's own. They're only a rough guide to a shift, since a hole makes its atom's basin swell, and the border between two atoms of one element moves easily. So a species' gain of Bader electrons overstates what the hole draws from the slab, most of all where its atom is bonded to the surface. A bond here is a distance within about 0.4 Å of the sum of two covalent radii.", "scale": "The calculation gives only differences, so each functional is made to match one measured line of each element, which no shift depends on: Si 2p3/2 at 107.1 eV in SiH4 gas (our estimate from the 107.3 eV that Ozaki et al., 2016 give for Si 2p, which we take for the doublet's centre); N 1s at 405.52 eV in NH3 gas (as given by Jana and Herbert, 2023); Hf 4f7/2 at 14.2 eV from the Fermi level in hafnium (as given by the X-Ray Data Booklet), with HSE06 made to match r²SCAN on HfCl4 gas instead; O 1s at 539.9 eV in H2O gas (as given by Ozaki et al., 2016). ", "known_errors": "Our lab check was on OH, water and small molecules on oxides, half of them on TiO₂. r²SCAN missed 14 measured shifts between two lines of one element in one sample by 0.30 eV on average, or 11% of their mean size (HSE06 by 0.31 eV and PBEsol by 0.29 eV), and by 1.1 at most, and had the right sign in 14 of the 14 of 0.2 eV or more. It missed 4 distances between lines of unlike elements by 0.34 eV on average, or 0.16% (HSE06 by 0.26 eV and PBEsol by 0.53 eV), and by 0.5 at most. That met our own marks. It had no case like this one, with such a species on this sort of substrate, so these values' errors may be larger. A transition metal's own line in a compound is less sure: r²SCAN missed 6 measured shifts of Ti, Cr, Fe and Co between gases by 0.45 eV on average, or 18% (HSE06 by 0.30 eV). The scale of Hf is set in a metallic crystal, and carries over to other materials less well. On such scales r²SCAN's binding energies of gases were off from measurements by -0.1 to +0.1 eV for Sn, -1.2 to -0.3 eV for Ti, -1.1 to -0.3 eV for Cr, +0.3 to +0.4 eV for Fe and +0.2 to +0.9 eV for Co (at most 0.3%), and no other element was tested. A distance between such a line and another element's has that error too, and shifts between like compounds should be surer. On the molecules by which we chose the PAW files, r²SCAN's shifts differed on average from those of all-electron PySCF, whose whole core relaxes, by 0.18 eV for Si (7%; 6 molecules; 0.11 eV in the final-state part alone), 0.04 eV for N (1%; 8 molecules; 0.02 eV in the final-state part alone), 0.04 eV for Hf (2%; 3 molecules; 0.25 eV in the final-state part alone) and 0.03 eV for O (2%; 8 molecules; 0.05 eV in the final-state part alone). In tests on a few insulators and semiconductors, a line moved by 0.03 eV on average and 0.16 at most with the holes twice as far apart, at the same coverage (21 holes, in PBEsol); by 0.03 eV on average and 0.10 at most with a thicker slab (9 holes, in PBEsol); by 0.01 eV on average and 0.08 at most with a finer k-mesh (15 holes, in PBEsol); by 0.03 eV on average and 0.13 at most with a cutoff of 600 eV and exact projectors (9 holes, in r²SCAN). Between our thin slabs of one compound, the distance of the substrate's own lines from each other varies by up to about 0.4 eV (0.7 in SrTiO₃). No shift of a surface species from a free molecule was checked against measurements, and such a one also has the error of the face's vacuum level. The lines are for this coverage, and include the field of the species in the other cells. In three PBEsol tests outside metals, a quarter of the coverage moved a line by 0.14 to 0.37 eV, or 14 to 27% of the species' change to the vacuum level. A line also depends on its structure: bonds 0.02 Å shorter moved one molecule's Hf 4f by 0.22 eV.", "substrate": {"about": "Its own lines are of a hole on one atom near the clean slab's middle, which is only 5 Å under its outermost atoms, moved by their initial-state shifts to the mean of that element's atoms there.", "binding_energy_eV": {"Hf 4f7/2": {"r²SCAN": 22.11, "HSE06": 22.1, "PBEsol": 21.76}, "O 1s": {"r²SCAN": 536.05, "HSE06": 536.04, "PBEsol": 536.18}}, "standard_deviation_of_those_atoms'_levels_in_r²SCAN_eV": {"Hf": 0.02, "O": 0.19}, "electronic_permittivity_in_the_slab's_middle_in_r²SCAN": 4.2, "change_of_the_vacuum_level_from_the_clean_face's_in_r²SCAN_eV": -0.23}, "lines": [{"line": "Si 2p3/2", "atom": "Si1", "which_is": "Si in SiH3(NSi2H6), bonded to 3 H and N, and to O and Hf of the surface", "atoms_like_it_with_itself": 1, "bond_lengths_ang": {"H": [1.57, 1.62, 1.63], "N": [1.7], "surface O": [1.66], "surface Hf": [2.94]}, "height_over_the_clean_face's_outermost_heavy_atom_ang": 0.9, "binding_energy_eV": {"r²SCAN": 107.28, "HSE06": 107.38, "PBEsol": 107.11}, "shifts": [{"from": "free SiH3(NSi2H6)'s Si bonded to 3 H and N", "eV": {"r²SCAN": 0.12, "HSE06": 0.22, "PBEsol": 0.0}, "initial-state_part_in_r²SCAN_eV": 1.74, "final-state_part_in_r²SCAN_eV": -1.62}], "in_r²SCAN": {"bader_charge_without_and_with_the_hole_e": [2.93, 2.4], "species'_gain_of_bader_electrons_with_the_hole": 0.36, "correction_for_the_hole's_images_already_included_eV": 3.32}}, {"line": "N 1s", "atom": "N2", "which_is": "N in SiH3(NSi2H6), bonded to 3 Si", "atoms_like_it_with_itself": 1, "bond_lengths_ang": {"Si": [1.7, 1.75, 1.75]}, "height_over_the_clean_face's_outermost_heavy_atom_ang": 2.5, "binding_energy_eV": {"r²SCAN": 403.31, "HSE06": 403.36, "PBEsol": 403.43}, "shifts": [{"from": "free SiH3(NSi2H6)'s N bonded to 3 Si", "eV": {"r²SCAN": -0.56, "HSE06": -0.51, "PBEsol": -0.57}, "initial-state_part_in_r²SCAN_eV": 0.59, "final-state_part_in_r²SCAN_eV": -1.15}], "in_r²SCAN": {"bader_charge_without_and_with_the_hole_e": [-2.3, -1.72], "species'_gain_of_bader_electrons_with_the_hole": 0.18, "correction_for_the_hole's_images_already_included_eV": 3.57}}, {"line": "Si 2p3/2", "atom": "Si3", "which_is": "Si in SiH3(NSi2H6), bonded to 3 H and N", "atoms_like_it_with_itself": 2, "bond_lengths_ang": {"H": [1.48, 1.48, 1.48], "N": [1.75]}, "height_over_the_clean_face's_outermost_heavy_atom_ang": 3.5, "binding_energy_eV": {"r²SCAN": 106.6, "HSE06": 106.63, "PBEsol": 106.54}, "shifts": [{"from": "free SiH3(NSi2H6)'s Si bonded to 3 H and N", "eV": {"r²SCAN": -0.56, "HSE06": -0.52, "PBEsol": -0.57}, "initial-state_part_in_r²SCAN_eV": 0.34, "final-state_part_in_r²SCAN_eV": -0.9}], "in_r²SCAN": {"bader_charge_without_and_with_the_hole_e": [2.72, 2.09], "species'_gain_of_bader_electrons_with_the_hole": 0.14, "range_of_the_like_atoms'_initial-state_shifts_from_this_one_eV": [0.0, 0.05], "correction_for_the_hole's_images_already_included_eV": 3.71}}, {"line": "Hf 4f7/2", "atom": "Hf4", "which_is": "surface Hf bonded to 4 O and 2 H, and to Si of the species", "atoms_like_it_with_itself": 1, "bond_lengths_ang": {"O": [1.9, 1.97, 2.08, 2.2], "H": [2.03, 2.07], "species Si": [2.94]}, "height_over_the_clean_face's_outermost_heavy_atom_ang": -0.8, "binding_energy_eV": {"r²SCAN": 21.98, "HSE06": 21.96, "PBEsol": 21.62}, "shifts": [{"from": "the substrate's own line", "eV": {"r²SCAN": -0.14, "HSE06": -0.14, "PBEsol": -0.14}, "initial-state_part_in_r²SCAN_eV": -0.18, "final-state_part_in_r²SCAN_eV": 0.04}], "in_r²SCAN": {"bader_charge_without_and_with_the_hole_e": [2.45, 2.53], "correction_for_the_hole's_images_already_included_eV": 3.09}}, {"line": "O 1s", "atom": "O5", "which_is": "surface O bonded to 2 Hf, and to Si of the species", "atoms_like_it_with_itself": 1, "bond_lengths_ang": {"Hf": [2.12, 2.22], "species Si": [1.66]}, "height_over_the_clean_face's_outermost_heavy_atom_ang": -0.1, "binding_energy_eV": {"r²SCAN": 536.84, "HSE06": 536.82, "PBEsol": 536.89}, "shifts": [{"from": "the substrate's own line", "eV": {"r²SCAN": 0.79, "HSE06": 0.78, "PBEsol": 0.71}, "initial-state_part_in_r²SCAN_eV": 0.4, "final-state_part_in_r²SCAN_eV": 0.39}], "in_r²SCAN": {"bader_charge_without_and_with_the_hole_e": [-1.49, -0.88], "correction_for_the_hole's_images_already_included_eV": 3.17}}, {"line": "Hf 4f7/2", "atom": "Hf6", "which_is": "surface Hf bonded to 6 O and H", "atoms_like_it_with_itself": 1, "bond_lengths_ang": {"O": [1.99, 2.03, 2.12, 2.14, 2.15, 2.32], "H": [2.24]}, "height_over_the_clean_face's_outermost_heavy_atom_ang": -1.2, "binding_energy_eV": {"r²SCAN": 22.18, "HSE06": 22.16, "PBEsol": 21.81}, "shifts": [{"from": "the substrate's own line", "eV": {"r²SCAN": 0.07, "HSE06": 0.06, "PBEsol": 0.05}, "initial-state_part_in_r²SCAN_eV": -0.01, "final-state_part_in_r²SCAN_eV": 0.08}], "in_r²SCAN": {"bader_charge_without_and_with_the_hole_e": [2.6, 2.73], "correction_for_the_hole's_images_already_included_eV": 3.05}}, {"line": "Hf 4f7/2", "atom": "Hf7", "which_is": "surface Hf bonded to 6 O", "atoms_like_it_with_itself": 1, "bond_lengths_ang": {"O": [2.03, 2.05, 2.1, 2.15, 2.19, 2.22]}, "height_over_the_clean_face's_outermost_heavy_atom_ang": -0.9, "binding_energy_eV": {"r²SCAN": 22.21, "HSE06": 22.21, "PBEsol": 21.86}, "shifts": [{"from": "the substrate's own line", "eV": {"r²SCAN": 0.1, "HSE06": 0.11, "PBEsol": 0.1}, "initial-state_part_in_r²SCAN_eV": -0.04, "final-state_part_in_r²SCAN_eV": 0.14}], "in_r²SCAN": {"bader_charge_without_and_with_the_hole_e": [2.65, 2.79], "correction_for_the_hole's_images_already_included_eV": 3.03}}], "agreement_of_the_functionals": {"shifts_whose_sign_they_agree_on": 4, "shifts_whose_sign_they_disagree_on": 0, "other_shifts_within_0.1_eV_of_zero_in_one_or_more": 3, "their_mean_span": "0.06 eV, or 19% of the shifts' mean size"}, "clean_face's_top_atoms'_binding_energies_in_r²SCAN_eV": ["O bonded to 2 Hf, 0.3 Å deep: 535.15", "Hf bonded to 5 O, 0.9 Å deep: 22.14", "Hf bonded to 6 O, 1.1 Å deep: 21.97", "O bonded to 3 Hf, 1.7 Å deep: 536.33", "O bonded to 4 Hf, 2.0 Å deep: 536.36", "O bonded to 4 Hf, 2.6 Å deep: 536.13"], "structure": {"about": "In Å, with z along the outward normal. The atoms with lines are numbered, and the rest of the species and the slab's nearest atoms follow.", "cell_ang": [[10.179, 0.0, 0.0], [0.0, 10.368, 0.0], [0.0, 0.0, 25.0]], "atoms": ["Si1 0.00 0.00 0.00", "N2 0.04 0.14 1.69", "Si3 0.72 -1.14 2.68", "Hf4 -1.93 1.46 -1.68", "O5 1.38 0.10 -0.92", "Hf6 1.32 -1.71 -2.02", "Hf7 3.13 1.22 -1.70", "H 1.45 -0.51 3.80", "H 1.65 -1.93 1.85", "H -0.34 -2.02 3.23", "Si -0.61 1.58 2.44", "H 0.04 -1.56 -0.20", "H -1.49 -0.22 -0.61", "H -0.40 1.55 -0.29", "H -0.77 1.27 3.89", "H 0.29 2.74 2.27", "H -1.94 1.89 1.86", "O -3.14 2.61 -0.77", "O -0.55 2.59 -2.50", "O 2.33 -2.99 -0.88", "O -0.42 -2.64 -2.49", "O 2.11 2.76 -0.86", "O 4.49 2.54 -2.48", "O -2.61 -0.15 -2.82", "O 4.76 0.01 -1.16", "O 2.25 -2.95 -3.50", "O 2.68 -0.40 -3.05", "O 2.16 2.16 -3.43", "O -2.94 2.34 -3.42", "O 0.19 -0.52 -3.66", "O -3.01 -2.60 -0.87", "Hf 0.88 3.89 -1.92", "Hf -4.16 -1.31 -1.97", "Hf -4.21 3.80 -2.01", "Hf 3.56 -4.12 -1.87", "Hf -1.38 3.38 -4.34", "Hf -1.78 -3.87 -1.76", "Hf 3.74 -1.77 -4.39", "Hf 3.64 3.34 -4.29", "Hf 1.42 0.71 -4.66", "Hf -1.32 -1.76 -4.29"]}, "run_times": ["the ground state of a slab in VASP, in PBEsol and then r²SCAN and then HSE06, with its answer to a field (109 atoms): 1,567 s on 16 vCPUs (Intel Xeon).", "a core hole of a slab in VASP, in PBEsol and then r²SCAN and then HSE06, 7 runs (109 atoms): 1,328 to 1,728 s each on 16 vCPUs (AMD EPYC, Intel Xeon)."]}